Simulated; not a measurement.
{"formula": "Fe6CoRh", "space_group": "Cmmm", "property": "optical response and colour of a metal", "method": {"name": "r²SCAN", "program": "dft", "known_error": "In our tests on 21 metals, its reflectance near 633 nm missed the measured one by 4 percentage points in the median, but by 19 to 28 in copper, TiN and AuAl₂, and in an earlier test by 38 in VN."}, "notes": ["The spectrum is that of independent particles, without local fields or spin–orbit coupling. The free electrons' damping isn't calculated, but taken as 0.1 eV. The transitions between bands are smeared by 0.1 eV, and their lifetimes, which would smooth peaks and dips, are left out.", "A reflectance is a flat surface's at normal incidence, and the colour is that of its mirror reflection in daylight. They and ε are means over polarisations. The film is free-standing and has that mean ε, and the sunlight is AM1.5G. The sphere is far smaller than the wavelength, and a value for a range is a mean over photon energy. The dip is the lowest clear local minimum from 390 to 750 nm, and its place is only rough.", "These are the figures of the magnetic order that is given, and can change much with that order. The plasma energy and colour can be far off if the moments are false.", "The lowest plasmon is taken as the first energy at which ε₁ rises through zero with an ε₂ under 2, or under 5 if that zero is sharp. The strongest peak of energy loss can lie far higher. Over 8 eV ε₁ often grazes zero, so the plasmon can be many eV wide, and another zero could have counted. Its energy hasn't been tested against measurement.", "The remaining notes are on the crystal's structure and ground state.", "r²SCAN puts the magnetic metals Cr, Fe and Co too low in energy beside many of their compounds, so one that has been made can seem unstable, most of all where that element is among its competing phases.", "r²SCAN can give a metal moments that are too large, or that the real one lacks, and can choose the wrong order."], "caution": "The crystal's structure or ground state is in some doubt; see the notes after the results.", "structure": {"cell": {"a": 5.765, "b": 8.195, "c": 4.085}, "sites": [["Fe", "4e", 0.25, 0.25, 0], ["Fe", "4h", 0.2398, 0, 0.5], ["Fe", "4j", 0, 0.2509, 0.5], ["Co", "2a", 0, 0, 0], ["Rh", "2b", 0.5, 0, 0]], "relaxed_in": "r²SCAN", "starting_structure": "a calculated one from the Alexandria database"}, "values": {"unscreened_plasma_energy_of_free_electrons_eV": 5.42, "least_unscreened_plasma_energy_over_polarisations_eV": 5.18, "polarisation_of_plasmon_and_onset": "none, as they are those of the mean ε", "lowest_plasmon_eV": 8.87, "interband_onset_eV": null, "reflectance_percent": {"450 nm": 53, "550 nm": 55, "633 nm": 55, "650 nm": 55}, "permittivity_at_633_nm": {"ε1": -0.08, "ε2": 22}, "dip_in_reflectance": {"wavelength_nm": 420, "reflectance_percent": 52}, "interband_ε2": {"0.5 eV": 62, "0.75 eV": 36, "1 eV": 25, "1.25 eV": 27, "1.5 eV": 23, "2 eV": 21, "3 eV": 17, "5 eV": 6.4}, "plasmonic_quality_−ε1/ε2_at_633_nm": 0.0, "colour_CIELAB": {"L*": 79, "a*": -1, "b*": 1, "C*": 1}, "sunlight_absorbed_by_an_opaque_piece_percent": 38, "daylight_through_a_10_nm_film_percent": 21, "width_of_hyperbolic_range_eV": 0.0, "absorption_of_a_small_sphere_in_water_um2_per_um3": {"400 to 700 nm": 13, "700 to 1350 nm": 5.5}, "mean_interband_ε2_from_800_to_2500_nm": 32}, "ground_state": {"method": "r²SCAN", "program": "dft", "energy_above_hull_meV_per_atom": 14, "magnetic_order": "ferromagnetic"}, "notes_on_the_results": {"notes": ["The free electrons' plasma energy is 5.42 eV (5.7 along a, 5.2 along b and 5.4 along c). The mean ε₁ first rises through zero at 2.00 eV, but with an ε₂ of 21 that is too damped to count as a plasmon. The lowest zero that is sharp, or has little loss, is the plasmon at 8.87 eV.", "The mean ε₂ of the transitions between bands is already over 1 at 0.3 eV, the lowest energy that is looked at, so no onset is given. A clear window, in which it stays under 1 just above the plasmon, is looked for only where the plasmon lies under 5 eV.", "At 633 nm, by axis, ε is 0.02 + 22i along a, 0.30 + 21i along b and −0.57 + 21i along c.", "The absorption of a small sphere of it in water has no strong, clear peak between 0.5 and 5 eV, but rises to 82 μm² per μm³ by 5 eV. The sphere's plasmon needs ε₁ near −3.5 and a small ε₂.", "From 1.84 eV to 2.16 eV, ε₁ is negative for one polarisation and positive for another, and that is the widest of several such stretches. But to count as hyperbolic it has to be larger in size than ε₂ in both, and no such range is 0.05 eV wide. Within that stretch it comes nearest at 1.99 eV, where ε is −0.06 + 22i along a, 0.34 + 21i along b and −0.35 + 21i along c.", "The remaining notes are on the crystal's structure and ground state.", "The ground state leaves out spin–orbit coupling, which is strong on Rh, and can change or remove the moments, and with them the order and any gap."]}, "run_times": {"this_property": ["r²SCAN single point with independent-particle optics (8 atoms, 864 k-points, 216-point k-mesh for the optics, 150 bands, k·p interpolation between the k-points, spin-polarised): 77 s on 16 vCPUs (AMD EPYC)."]}}